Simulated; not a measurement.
{"formula": "Nb3IrPt2", "space_group": "P4/mmm", "property": "Bader charges", "method": {"name": "r²SCAN, with Bader's analysis of the density", "program": "our DFT code", "known_error": "In our tests on over 100 crystals, our DFT code's and VASP's mean charges of an element differed by 0.01 e in the median, and by about 0.3 e at most, in perchlorates, where our DFT code's match a calculation with all the electrons."}, "notes": ["A Bader charge is not an oxidation state: in a salt it's usually smaller, and in an alloy it also counts how the atoms share the space.", "Our own script averages the atoms' charges, and gives any maximum of the density on a bond between two like atoms of a non-metal or metalloid to those atoms.", "Electrons between the atoms, as in an electride, count as an atom's unless the density has a maximum there.", "The values leave out spin–orbit coupling."], "structure": {"cell": {"a": 2.821, "c": 12.109}, "sites": [["Nb", "1a", 0, 0, 0], ["Nb", "2g", 0, 0, 0.34], ["Ir", "1d", 0.5, 0.5, 0.5], ["Pt", "2h", 0.5, 0.5, 0.1675]], "relaxed_in": "r²SCAN", "starting_structure": "a calculated one from the Alexandria database"}, "values": {"mean_charges_e": {"Nb": 1.16, "Ir": -1.22, "Pt": -1.12}, "mean_basin_volumes_Å3": {"Nb": 13.1, "Ir": 18.6, "Pt": 19.3}}, "ground_state": {"method": "r²SCAN", "program": "our DFT code", "energy_above_hull_meV_per_atom": 0, "magnetic_order": "none"}, "run_times": {"this_property": ["Our DFT code, r²SCAN single point with Bader charges (6 atoms, 900 k-points): 12 s on 4 vCPUs (AMD EPYC)."]}}